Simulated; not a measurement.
{"formula": "In2Ga2Sn", "space_group": "C2/m", "property": "Mössbauer parameters", "of": {"nucleus": "119Sn"}, "method": {"name": "r²SCAN", "program": "dft", "known_error": "In our tests its isomer shifts missed 27 measured ones by 0.12 mm/s on average, and its splittings were typically a quarter off, and too large for tin(II)."}, "notes": ["The parameters are for atoms at rest. Velocities are for the γ ray of 23.87 keV. The splitting has the sign of eQVzz, for the excited level's tabulated quadrupole moment Q of −132 mb (Stone, IAEA, INDC(NDS)-0833, 2021).", "The isomer shift is against CaSnO₃ or SnO₂, from the density at the nucleus by a straight line that is fitted to the measured shifts of 27 sites. How well it ranks similar crystals hasn't been tested.", "Spin–orbit coupling is left out, which can move the gradients at and beside In and Sn. In our tests it moved some heavy elements' by next to nothing, and Bi's in Bi₂Se₃ by over half.", "The remaining notes are on the crystal's structure and ground state.", "r²SCAN puts grey tin, the reference for Sn, about 0.1 eV per atom too far below white tin, the metal (against the real difference in Mehl et al., arXiv:2010.07168). So a metal's formation energy can be about 0.1 eV too high for each Sn atom, as our fit to measured intermetallics also finds, with a wide scatter. That changes its energy above the hull only where elemental Sn is a competing phase."], "caution": "The crystal's structure or ground state is in some doubt; see the notes after the results.", "values": {"sites": {"Sn": {"isomer_shift_mm_per_s": 2.39, "quadrupole_splitting_mm_per_s": 0.64, "Vzz_1e21_V_per_m2": -7.54, "asymmetry": 0.33, "Vzz_axis": "along c (towards a neighbouring Ga)"}}}, "structure": {"cell": {"a": 12.08, "b": 4.721, "c": 9.739, "beta": 119.54}, "sites": [["In", "4i", 0.0988, 0, 0.4013], ["In", "4i", 0.3634, 0, 0.8073], ["Ga", "4i", 0.0653, 0, 0.9258], ["Ga", "4i", 0.3231, 0, 0.0853], ["Sn", "4i", 0.3561, 0, 0.3878]], "relaxed_in": "r²SCAN", "starting_structure": "a calculated one from the Alexandria database"}, "ground_state": {"method": "r²SCAN", "program": "dft", "energy_above_hull_meV_per_atom": 67, "magnetic_order": "none"}, "notes_on_the_results": {"notes": ["By Löwdin's projections, Sn's valence shell holds 1.42 s and 2.50 p electrons, of which the p orbital along the axis of Vzz holds 0.88 electrons, and the two across it 0.81 each on average. These counts move charge from anions to cations, so they compare only between sites with like neighbours, and to about 0.03 electron. In our tests an imbalance of under 0.2 electron followed the gradient poorly. In a few test crystals an s electron was worth about +3.6 mm/s of shift, and a p electron −0.4.", "The remaining notes are on the crystal's structure and ground state.", "The crystal's relaxation moved far from the starting structure."]}, "run_times": {"this_property": ["r²SCAN single point with electric field gradients, 2 runs (10 atoms): 23 s (810 k-points) and 36 s (1,728 k-points) on 16 vCPUs (AMD EPYC).", "r²SCAN single point (10 atoms, 384 k-points): 17 s on 16 vCPUs (AMD EPYC).", "Together these used 20 vCPU-minutes."]}}